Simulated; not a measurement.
{"formula": "CdZnS2", "space_group": "Pna2_1", "property": "spin–orbit splittings at the band edges", "method": {"name": "r²SCAN with spin–orbit coupling", "program": "dft", "known_error": "In our tests on 11 semiconductors with no atom heavier than tellurium, r²SCAN's split-off energies were typically 5% under the measured ones (in Carrier and Wei, arXiv:cond-mat/0403409), while its gaps are usually too narrow, and its spin splittings have had only one test against measurement (Sakano et al., arXiv:1205.3005)."}, "notes": ["The bands, and so the gap, were made self-consistent with spin–orbit coupling, with no atom moved.", "The remaining notes are on the crystal's structure and ground state.", "The gap in r²SCAN is typically 20 to 30% too narrow, by our tests."], "values": {"r²SCAN_gap_without_the_coupling_eV": 2.07, "r²SCAN_gap_with_the_coupling_eV": 2.06, "valence_top_at": "Γ", "conduction_bottom_at": "Γ", "valence_split_off_energy_eV": 0.05, "valence_spin_splitting_meV": 0, "valence_spin_splitting_coefficient_α_eV_Å": "under 0.05", "conduction_spin_splitting_meV": 0, "conduction_spin_splitting_coefficient_α_eV_Å": "under 0.05"}, "structure": {"cell": {"a": 6.866, "b": 7.988, "c": 6.5}, "sites": [["Cd", "4a", 0.0876, 0.1235, 0], ["Zn", "4a", 0.0781, 0.6261, -0.0003], ["S", "4a", 0.0678, 0.6115, 0.6402], ["S", "4a", 0.097, 0.1386, 0.6083]], "relaxed_in": "r²SCAN", "starting_structure": "a calculated one from the Alexandria database"}, "ground_state": {"method": "r²SCAN", "program": "dft", "energy_above_hull_meV_per_atom": 6, "magnetic_order": "none"}, "notes_on_the_results": {"notes": ["Without the coupling, the valence edge at Γ has three levels within 62 meV. With it, the second pair of levels there lies 21 meV lower than the first, and the third 86 meV lower. That fits one threefold level which the crystal field has split, with a split-off energy of 50 meV, though the levels' orbitals weren't examined.", "Without the coupling, the conduction edge isn't a threefold level that lies clear of the other bands, so it gets no split-off energy.", "Spins at the valence edge: the band's two branches lie within 1 meV of each other. Near Γ they have no splitting that is linear in k, or one with a coefficient under 0.05 eV Å.", "Spins at the conduction edge: the band's two branches lie within 1 meV of each other. Near Γ they have no splitting that is linear in k, or one with a coefficient under 0.05 eV Å."]}, "run_times": {"this_property": ["r²SCAN+SOC single point with band energies (16 atoms, 36 k-points, with a search for the band edges over many further k-points): 70 s on 16 vCPUs (AMD EPYC)."]}}